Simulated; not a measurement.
{"what": "the Si 2p and O 1s XPS lines at a defect", "defect": "a dangling bond on Si, backed by two Si and one O", "place": "0.6 Å into the Si from interface 1, the upper (001) face of Si under SiO₂", "stack": "Al₂O₃/SiO₂ on Si(001)", "series": ["XPS lines: the dangling bonds of one stack, in a stack of Al₂O₃/SiO₂ on Si(001)"], "model": "The clean cell has 283 atoms and is 10.9 × 10.9 Å in the plane. It repeats 16 Å of Si, 5 Å of amorphous SiO₂, 10 Å of amorphous Al₂O₃ and 5 Å of amorphous SiO₂, with no vacuum. The cell is a periodic stack of 16 Å of Si(001), at its own r²SCAN lattice in the plane, and 10 Å of amorphous Al₂O₃, of about 3.2 g/cm³, with 5 Å of amorphous SiO₂ between them on each side. The channel's two faces have 24 Si–O and 4 Si–H bonds, and 2 Si–Si between their own atoms. The film has just enough oxygen to close every shell. The learned potentials NEP89 and PET-MAD melted the film and cooled it over about 160 ps, with restraints that kept the faces' chosen bonds, the layers and a small dipole, and kept it from crystallising. It was chosen from several such quenches for a clean gap and a weak field in the channel, in r²SCAN. r²SCAN made and undid 12 defects in it, to let it settle, and relaxed its atoms and its period. A real interface has many local structures, and this is only one model.", "method": "XPS binding energies by ΔSCF in VASP 6.6.1, with plane waves to 420 eV and PAW potentials, in the screened hybrid HSE06, the meta-GGA r²SCAN and the GGA PBEsol, each self-consistent. A binding energy is the total energy with one core electron taken from one atom, less the ground state's, with the atoms held. The valence electrons relax about the hole. The hole is spherical and has no spin, and the other core electrons are frozen, so there are no multiplets, spin–orbit splittings, satellites or widths. The structures were relaxed beforehand in our DFT code's HSE06. The runs have the one k-point (¼, ¼, ¼). The electron leaves the cell, and the hole's periodic images are removed by this study's own solution of Komsa and Pasquarello's model, with the layers' calculated optical permittivities. That leaves a lone hole at its nearest interface, with the thick layer on each side going on for ever, and with any layer of under 8.5 Å between them as it is. No layer has free carriers. The defect has the lowest form that a search found near its site, from starts that were built by rule or proposed by learned potentials. It's named as it was built, and its bonds show what it became. Only a few of the added and near atoms have a hole. Most near ones were picked for a bond to an added atom or for the largest change of their potential in our DFT code, so they aren't typical. Each charge has the spin that a search for lower electronic states found in our DFT code, and keeps it with the hole. Of the charges that stayed at the defect, those given are up to three that HSE06 has lowest as the Fermi level crosses the gap of Si, with the one at its top, and the neutral one of a bare O vacancy. None under −4 was tried, and those over +4 only for some impurities and added protons. The defect's own images are removed by that model too, with static permittivities, and its cell is lined up with the clean stack at the far atoms. The PAW files are Al_GW, H, O and Si_GW. VASP's warning from BRMIX comes once, as a charged cell's run starts from neutral atoms' densities, and is harmless there. Where mixing didn't settle, a run went on by direct minimisation, and any error from FEXCP is that first try's.", "known_errors": "Against measurements, this study's HSE06 values (r²SCAN's at metals) were off on average by 0.32 eV (28.4%) in 55 shifts of atoms at interfaces or defects (with the right sign in 50 of the 51 of 0.3 eV or more), 0.33 eV (12.1%) in 16 shifts between layers (with the right sign in 16 of the 16 of 0.3 eV or more) and 0.42 eV (42% of a typical shift of 1 eV) in 38 lines counted from another element's or from a metal's Fermi level. Our marks are 25% with nine right signs in ten for each of the first two groups, and 0.5 eV for the third. By those, the first misses. Without GeO₂'s values, whose miss led us to change Ge's PAW file, the first group was 0.29 eV (26.6%) off, and the first misses. 49 more measured values have no calculated one. A measured peak's assignment to a bonding is itself often inferred, and some were measured on another shell, as Ga's and Ge's 3d. Of the shifts in the first two groups, Si's 36 were 0.20 eV (10.8%) off; O's 12 were 0.50 eV (32.1%) off. As a test of the frozen core, HSE06's shifts between gas molecules were set against all-electron ΔSCF in PySCF: Si 2p was, on average over 5 shifts, 0.26 eV (12%) too large; O 1s was, on average over 15 shifts, 0.02 eV (1%) off. In r²SCAN, a cell of twice the area moved six shifts in three clean stacks by up to 0.04 eV (4% of a shift of 1 eV), and a 4 × 4 mesh of k-points by up to 0.01. A shift between two layers includes this model's interface dipole. Its error can only be judged from the band offsets, which have the functional's own error too. In our DFT code's HSE06 its barrier for holes from Si into amorphous SiO₂, as a mean over its interfaces, is 0.74 eV (17%) under the median of 4 laboratories' measurements. Over this study's defects the size checks average 0.02, 0.03 and 0.07 eV at charges 0, ±1 and ±2 (about 9, 3 and 6% of the initial-state changes), though far-reaching forms have none. At ±3 and ±4, where few have one, the correction for the defect's images averages 0.4 eV (25%). No higher charge has one, so those are the least sure. ", "notes": ["An unpaired electron splits the lines of the atoms that it lies on, and the values are of the mean.", "A hole and its periodic images can pull an empty level under the filled ones, and the lowest state then has electrons in that level, which sudden photoemission need not put there. Where that happened or was likely, or the run didn't settle, the value is instead that of the state which direct minimisation reaches from the ground state's orbitals, with no empty bands, of which VASP warns. That is so in r²SCAN and PBEsol for O211 in the clean stack, and in PBEsol for O226 in the clean stack.", "No value is given where it wasn't run, as r²SCAN's hole had drawn electrons into an empty level. That is so in HSE06 for Si93 in charge +1 and Si93 in charge 0.", "No value is given where the hole pulls an empty level under the filled ones, and draws electrons into it, which sudden photoemission need not do. That is so in r²SCAN and PBEsol for Si93 in charge +1, O97 in charge +1 and Si93 in charge 0, and in PBEsol for O97 in charge 0.", "No value is given where a run didn't converge or gave no result. That is so in HSE06 for O97 in charge +1."], "conventions": "A shift is positive where the binding energy is higher, and counts from a layer's mean line in the clean stack: Si 2p from that of the Si and O 1s from that of the amorphous SiO₂ between interfaces 1 and 2. A mean line is that of the layer's regular inner atoms, with their mean initial state and the mean screening of up to three of them. A shift's initial-state part is that of the core's Kohn–Sham level in the ground state, and its final-state part is the rest, which comes from how the hole is screened. Each binding energy is calculated as a difference from the same line in a gas, and put on an absolute scale by the measured Si 2p at 107.3 eV in SiH₄ (as given in Ozaki, arXiv:1607.05544, 2016) and O 1s at 539.9 eV in H₂O (as given in Huang, J. Chem. Theory Comput., 20, 7990, 2024). A shift uses no measured value. The valence edge of Si is its bulk's, at the layer's middle in the clean stack, in each functional's own bands, and a crystal's includes spin–orbit coupling. Its distance from this cell's last filled level is our DFT code's, with r²SCAN's for PBEsol. A measurement from the Fermi level is higher by that level's height over the edge. An IAO charge is an atom's charge in our DFT code's intrinsic atomic orbitals, in HSE06, without the hole. Atoms keep their numbers in the clean stack. A depth counts from the plane that divides two layers, which an interface's own atoms can lie on either side of. Interface 1 is the upper (001) face of Si under SiO₂. Interface 2 is the first interface of SiO₂ with Al₂O₃. Interface 3 is the second interface of SiO₂ with Al₂O₃. Interface 4 is the lower (001) face of Si under SiO₂. Added atoms follow the last. A change is an atom's binding energy with the defect, less its own in the clean stack. Places in Å count from the defect's centre, with z across the layers. A size check is what a cell of twice the area, relaxed again, would add to a line's initial-state part, going by the potential at that atom in our DFT code's HSE06. The values don't include it.", "mean_lines_of_the_clean_stack": [{"line": "Si 2p", "layer": "Si", "inner_atoms": 61, "of_which_a_hole_counts_in_the_mean": 1, "shift_eV": "the zero", "Si 2p binding energy from the valence edge of Si, eV": {"HSE06": 99.16, "r²SCAN": 99.29, "PBEsol": 99.6}, "standard_deviation_of_their_initial_state_shifts_in_PBEsol_eV": 0.08, "slope_of_the_layer's_initial_state_shifts_along_z_in_PBEsol_eV_per_nm": 0.04, "part of the line that is screening by the other layers, in the continuum model, eV": 0.03}, {"line": "Si 2p", "layer": "amorphous SiO₂ between interfaces 1 and 2", "inner_atoms": 7, "of_which_a_hole_counts_in_the_mean": 3, "shift_eV": {"HSE06": 3.85, "r²SCAN": 3.94, "PBEsol": 3.55}, "Si 2p binding energy from the valence edge of Si, eV": {"HSE06": 103.02, "r²SCAN": 103.23, "PBEsol": 103.15}, "standard_deviation_of_their_initial_state_shifts_in_PBEsol_eV": 0.32, "slope_of_the_layer's_initial_state_shifts_along_z_in_PBEsol_eV_per_nm": 0.21, "part of the line that is screening by the other layers, in the continuum model, eV": -0.53}, {"line": "O 1s", "layer": "amorphous SiO₂ between interfaces 1 and 2", "inner_atoms": 14, "of_which_a_hole_counts_in_the_mean": 3, "shift_eV": "the zero", "O 1s binding energy from the valence edge of Si, eV": {"HSE06": 532.27, "r²SCAN": 532.56, "PBEsol": 532.7}, "standard_deviation_of_their_initial_state_shifts_in_PBEsol_eV": 0.19, "slope_of_the_layer's_initial_state_shifts_along_z_in_PBEsol_eV_per_nm": 0.21, "part of the line that is screening by the other layers, in the continuum model, eV": -0.49}, {"line": "O 1s", "layer": "amorphous Al₂O₃", "inner_atoms": 27, "of_which_a_hole_counts_in_the_mean": 3, "shift_eV": {"HSE06": -0.63, "r²SCAN": -0.63, "PBEsol": -0.6}, "O 1s binding energy from the valence edge of Si, eV": {"HSE06": 531.64, "r²SCAN": 531.94, "PBEsol": 532.1}, "standard_deviation_of_their_initial_state_shifts_in_PBEsol_eV": 0.4, "slope_of_the_layer's_initial_state_shifts_along_z_in_PBEsol_eV_per_nm": -0.15, "part of the line that is screening by the other layers, in the continuum model, eV": -0.06}, {"line": "Si 2p", "layer": "amorphous SiO₂ between interfaces 3 and 4", "inner_atoms": 6, "of_which_a_hole_counts_in_the_mean": 3, "shift_eV": {"HSE06": 3.67, "r²SCAN": 3.76, "PBEsol": 3.39}, "Si 2p binding energy from the valence edge of Si, eV": {"HSE06": 102.83, "r²SCAN": 103.06, "PBEsol": 102.99}, "standard_deviation_of_their_initial_state_shifts_in_PBEsol_eV": 0.39, "slope_of_the_layer's_initial_state_shifts_along_z_in_PBEsol_eV_per_nm": -0.55, "part of the line that is screening by the other layers, in the continuum model, eV": -0.54}, {"line": "O 1s", "layer": "amorphous SiO₂ between interfaces 3 and 4", "inner_atoms": 13, "of_which_a_hole_counts_in_the_mean": 3, "shift_eV": {"HSE06": -0.24, "r²SCAN": -0.24, "PBEsol": -0.21}, "O 1s binding energy from the valence edge of Si, eV": {"HSE06": 532.03, "r²SCAN": 532.32, "PBEsol": 532.48}, "standard_deviation_of_their_initial_state_shifts_in_PBEsol_eV": 0.26, "slope_of_the_layer's_initial_state_shifts_along_z_in_PBEsol_eV_per_nm": -0.55, "part of the line that is screening by the other layers, in the continuum model, eV": -0.61}], "the_same_atoms_in_the_clean_stack": [{"atom": "Si93", "place": "0.6 Å into the Si from interface 1", "bonds_angstrom": {"H104": 1.483, "O97": 1.635, "Si87": 2.323, "Si82": 2.324}, "iao_charge": 0.69, "Si 2p shift, eV": {"HSE06": 1.03, "r²SCAN": 1.09, "PBEsol": 0.93}, "parts_of_PBEsol's_shift_eV": {"initial_state": 0.32, "final_state": 0.61}}, {"atom": "O97", "place": "0.1 Å into the Si from interface 1", "bonds_angstrom": {"Si92": 1.62, "Si93": 1.635}, "bond_angles_degrees": [156], "iao_charge": -0.91, "O 1s shift, eV": {"HSE06": -1.34, "r²SCAN": -1.32, "PBEsol": -1.27}, "parts_of_PBEsol's_shift_eV": {"initial_state": -0.19, "final_state": -1.08}}], "with_the_defect": [{"charge": "+1", "net_spin_moment_mu_B": 0, "Fermi levels at which our DFT code's HSE06 has it lowest of the charges that stayed at the defect, in eV over the valence edge of Si where that layer comes nearest, in a gap of 1.13 eV": [0.0, 0.21], "place": "1.0 Å into the Si from interface 1", "atoms_with_a_hole": [{"atom": "Si93", "which": "0.0 Å from the defect's centre", "place": "1.0 Å into the Si from interface 1", "bonds_angstrom": {"O97": 1.593, "Si82": 2.27, "Si87": 2.278}, "bond_angles_degrees": [109, 114, 127], "iao_charge": 0.85, "size_check_eV": -0.04}, {"atom": "O97", "which": "1.6 Å from the defect's centre", "place": "0.2 Å into the Si from interface 1", "bonds_angstrom": {"Si93": 1.593, "Si92": 1.66}, "bond_angles_degrees": [144], "iao_charge": -0.86, "size_check_eV": -0.04}], "near_atoms_angstrom": {"Si93": [0.0, 0.0, 0.0], "O97": [-0.87, -1.02, 0.86], "Si82": [-1.18, 1.74, -0.85], "Si87": [1.72, -1.12, -0.99], "Si92": [-2.08, -2.16, 0.77], "Si74": [-2.52, 0.19, -2.06], "Si79": [0.21, -2.57, -2.11], "Si77": [0.31, 2.99, -2.14], "Si78": [3.0, 0.32, -2.28], "Si68": [-1.13, -1.15, -3.42], "O142": [-1.37, -0.28, 3.57], "Si96": [3.17, -2.2, 0.47], "O107": [2.47, -2.32, 1.93], "Si83": [-3.8, -1.06, -0.48], "Si90": [-2.37, 3.21, 0.55], "Si84": [-1.08, -3.86, -0.55], "O103": [-2.28, -2.49, 2.36]}, "PBEsol's initial-state changes of the near atoms' lines, with no hole, eV": {"Si93 2p": 1.44, "O97 1s": 1.05, "Si82 2p": 0.72, "Si87 2p": 0.71, "Si92 2p": 0.55, "Si74 2p": 0.54, "Si79 2p": 0.48, "Si77 2p": 0.36, "Si78 2p": 0.36, "Si68 2p": 0.36, "O142 1s": 0.22, "Si96 2p": 0.43, "O107 1s": 0.34, "Si83 2p": 0.36, "Si90 2p": 0.43, "Si84 2p": 0.35, "O103 1s": 0.4}}, {"charge": "0", "net_spin_moment_mu_B": 1, "hirshfeld_spins_in_dft's_HSE06": {"Si93": 0.57}, "Fermi levels at which our DFT code's HSE06 has it lowest of the charges that stayed at the defect, in eV over the valence edge of Si where that layer comes nearest, in a gap of 1.13 eV": [0.21, 1.13], "place": "0.6 Å into the Si from interface 1", "atoms_with_a_hole": [{"atom": "Si93", "which": "0.0 Å from the defect's centre", "place": "0.6 Å into the Si from interface 1", "bonds_angstrom": {"O97": 1.639, "Si87": 2.322, "Si82": 2.323}, "bond_angles_degrees": [101, 105, 113], "iao_charge": 0.53, "size_check_eV": 0.0}, {"atom": "O97", "which": "1.6 Å from the defect's centre", "place": "0.1 Å into the Si from interface 1", "bonds_angstrom": {"Si92": 1.624, "Si93": 1.639}, "bond_angles_degrees": [157], "iao_charge": -0.9, "O 1s shift, eV": {"HSE06": -1.42, "r²SCAN": -1.41}, "change_eV": {"HSE06": -0.09, "r²SCAN": -0.09}, "size_check_eV": 0.0}], "near_atoms_angstrom": {"Si93": [0.0, 0.0, 0.0], "O97": [-1.03, -1.18, 0.49], "Si87": [1.45, -1.21, -1.34], "Si82": [-1.31, 1.49, -1.22], "Si92": [-2.21, -2.28, 0.35], "O142": [-1.57, -0.42, 3.15], "Si74": [-2.69, 0.07, -2.47], "Si79": [0.05, -2.69, -2.51], "O107": [2.29, -2.49, 1.5], "Si96": [2.97, -2.33, 0.01], "Si77": [0.1, 2.81, -2.54], "Si78": [2.79, 0.14, -2.67], "O105": [2.86, 2.28, 1.38], "Si90": [-2.5, 3.02, 0.09], "O103": [-2.46, -2.65, 1.95], "O101": [-3.09, 2.43, 1.5], "O218": [-1.27, 2.07, 3.45]}, "PBEsol's initial-state changes of the near atoms' lines, with no hole, eV": {"Si93 2p": 0.13, "O97 1s": 0.11, "Si87 2p": 0.06, "Si82 2p": 0.06, "Si92 2p": 0.04, "O142 1s": 0.01, "Si74 2p": 0.02, "Si79 2p": 0.01, "O107 1s": 0.02, "Si96 2p": 0.01, "Si77 2p": 0.0, "Si78 2p": 0.0, "O105 1s": -0.01, "Si90 2p": 0.0, "O103 1s": 0.04, "O101 1s": 0.01, "O218 1s": 0.0}}], "median minutes for one hole on 32 CPUs, with each functional starting from the last one's orbitals": {"PBEsol": 4.5, "r²SCAN": 5.7, "HSE06": 26.3}, "run_times": ["single points of the ground state in VASP, in PBEsol, then r²SCAN, then HSE06, 3 runs (282 to 283 atoms): 2,034 to 5,256 s each on 32 vCPUs (AMD EPYC, Intel Xeon).", "single points with a core hole in VASP, in PBEsol, then r²SCAN, then HSE06, 20 runs (282 to 283 atoms): 1,588 to 9,016 s each on 32 vCPUs (AMD EPYC, Intel Xeon).", "single points with a core hole and no empty bands in VASP, from PBEsol's ground state, in PBEsol, then r²SCAN (283 atoms): 985 s on 32 vCPUs (AMD EPYC).", "single points with a core hole and no empty bands in VASP, from PBEsol's ground state, in PBEsol (283 atoms): 296 s on 32 vCPUs (AMD EPYC).", "single points with a core hole in VASP, in PBEsol, then r²SCAN, 2 runs (282 atoms): 734 to 1,453 s each on 32 vCPUs (AMD EPYC, Intel Xeon)."]}